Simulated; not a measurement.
{"formula": "SrCa3Te4", "space_group": "Cmmm", "property": "self-trapping of a carrier as a small polaron", "of": {"carrier": "hole"}, "method": {"name": "r²SCAN+rVV10 supercell at one k-point, searched from several distortions in PBEsol, with the carrier's self-interaction avoided by taking its energy from an orbital of the distorted, neutral cell and its forces from a run with a twentieth of it, and corrected for the cell's size", "program": "VASP 6.6.1, with our DFT code for the permittivities, and pydefect 0.10.1 for the correction", "known_error": "In 34 cases in oxides and halides, of which only three were free holes, it agreed with measurement on whether a carrier traps itself."}, "notes": ["A starting distortion around a single atom was calculated for Te, and for no other element.", "Only a few of the crystal's bonds and sites were distorted, so a trap elsewhere isn't ruled out.", "The values leave out spin–orbit coupling.", "The remaining notes are on the crystal's structure and ground state.", "The gap in r²SCAN+rVV10 is typically 20 to 30% too narrow, by our tests.", "With spin–orbit coupling a gap in r²SCAN+rVV10 is usually too narrow, so it needn't be nearer the real one than the gap without."], "structure": {"cell": {"a": 9.095, "b": 12.858, "c": 4.545}, "sites": [["Sr", "2a", 0, 0, 0], ["Ca", "2b", 0.5, 0, 0], ["Ca", "4f", 0.25, 0.25, 0.5], ["Te", "4h", 0.2586, 0, 0.5], ["Te", "4i", 0, 0.2543, 0]], "relaxed_in": "r²SCAN+rVV10", "starting_structure": "a calculated one from the Alexandria database"}, "values": {"trapping_energy_eV": 0.0}, "ground_state": {"method": "r²SCAN+rVV10", "program": "our DFT code", "energy_above_hull_meV_per_atom": 9, "magnetic_order": "none"}, "notes_on_the_results": {"notes": ["The supercell has 48 atoms, and its images lie 12.0 Å apart. In that cell, at one mean-value k-point, away from Γ, VASP relaxed four starting distortions with PBEsol, and then with r²SCAN+rVV10 the two lowest that stayed localised and the likeliest that didn't. In r²SCAN+rVV10, at that k-point, the undistorted cell's highest filled orbital is 95% on Te, counting only what lies within spheres about the atoms.", "No self-trapped hole was found. Held on a pair of Te that were 4.47 Å apart, it costs 0.41 eV more than a free hole at the valence-band top, and is on the verge of spreading out. So the trapping energy is given as 0. A large polaron, wider than the cell, isn't ruled out."]}, "run_times": {"this_property": ["Our DFT code, r²SCAN single point, 2 runs (8 atoms): 9 s (32 k-points) and 18 s (128 k-points) on 4 vCPUs (AMD EPYC).", "Our DFT code, r²SCAN single point with band energies, 2 runs (8 atoms, 32 k-points): 10 s (bands at 15 k-points) and 16 s (bands at 63 k-points) on 4 vCPUs (AMD EPYC).", "Our DFT code, r²SCAN DFPT Γ-point phonons, permittivity and Born charges with their ground state (8 atoms, 54 k-points, further k-points of its own for the field's response): 1.9 min on 16 vCPUs (Intel Xeon).", "pydefect, finite-size charge corrections, 6 runs: 2 to 4 s each on 4 vCPUs, summing to 17 s."]}}